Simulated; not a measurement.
{"formula": "Ba8HfTi7O24", "space_group": "I4mm", "property": "surface energy and band edges", "of": {"face": "(1 1 0)", "terminations": ["half a plane of O, with Ba4Ti4O4 at 1.39 Å beneath it as cut", "half a plane of O, with Ba4HfTi3O4 at 1.41 Å beneath it as cut"]}, "method": {"name": "r²SCAN on a slab, with HSE06 for the band edges that are marked so", "program": "dft", "known_error": "In our tests on ten faces, ionisation energies were on average 0.4 eV off in HSE06 and 0.8 in r²SCAN, and up to 1.1 and 1.7 too low (MgO), and seven faces' affinities 0.3 and 0.4 eV off on average, and up to 0.9 and 1.2; the surface energy is untested."}, "notes": ["Those differ slightly, which adds to the error of any difference between the runs, and can by itself fail a check.", "The band edges are the crystal's own, and leave out the face's states in the gap, which either side may hold.", "The cut leaves half of one plane on each side, and a face that ends in a whole plane can have very different values.", "The cut breaks 25.8 Ba–O (2.78 to 2.96 Å), 6.5 Ti–O (2.01 to 2.02 Å) and 2.2 Hf–O (2.07 Å) bonds per nm², for the two new faces together.", "The slab's two sides differ, so its energy and stress are their means, and any pair of numbers is in the order of the terminations.", "The slab is bare and stoichiometric. A learned potential (PET-OMat) chose its cut and starting positions, from which r²SCAN relaxed it, with its middle held. A reconstruction may have been missed.", "The values leave out spin–orbit coupling.", "The remaining notes are on the crystal's structure and ground state.", "The gap in r²SCAN is typically 20 to 30% too narrow, by our tests."], "caution": "Some of these results are doubtful; see the notes after them.", "structure": {"cell": {"a": 8.004, "c": 16.408}, "sites": [["Ba", "8c", 0.2456, 0.2456, 0], ["Ba", "8c", 0.2483, 0.2483, 0.2525], ["Hf", "2a", 0, 0, 0.6262], ["Ti", "2a", 0, 0, 0.1311], ["Ti", "2a", 0, 0, 0.3797], ["Ti", "2a", 0, 0, 0.877], ["Ti", "4b", 0, 0.5, 0.1319], ["Ti", "4b", 0, 0.5, 0.3809], ["O", "2a", 0, 0, 0.2435], ["O", "2a", 0, 0, 0.4927], ["O", "2a", 0, 0, 0.7496], ["O", "2a", 0, 0, 0.9913], ["O", "4b", 0, 0.5, 0.2432], ["O", "4b", 0, 0.5, 0.4914], ["O", "8d", 0.2488, 0, 0.3715], ["O", "8d", 0.2488, 0, 0.1221], ["O", "8d", 0.2513, 0, 0.8718], ["O", "8d", 0.2582, 0, 0.6202]], "relaxed_in": "r²SCAN", "starting_structure": "an ordered model of a disordered alloy, made by putting other elements into a structure from the Materials Project or the Crystallography Open Database and relaxing it with the learned potential PET-OMat", "slab": {"atoms": 120, "thickness_A": 17.0, "surface_cell": {"a": 9.97, "b": 9.97, "gamma": 110.8}}}, "values": {"mean_surface_energy_J_per_m2": 1.29, "ionisation_energy_eV": [5.27, 6.27], "electron_affinity_eV": [3.02, 4.02], "ionisation_energy_hse06_eV": [5.98, 7.01], "electron_affinity_hse06_eV": [2.64, 3.66], "filled_surface_states_above_valence_top_eV": 0.21, "mean_tensile_surface_stress_averaged_over_directions_N_per_m": -0.2, "outer_atoms_move_out_from_slab_middle_A": [{"O": -0.09}, {"O": {"least": -0.25, "greatest": -0.13}}]}, "ground_state": {"method": "r²SCAN", "program": "dft", "energy_above_hull_meV_per_atom": 6, "magnetic_order": "none"}, "notes_on_the_results": {"notes": ["Relaxing moves Ba atoms by up to 1.5 Å, so the values are of a face that has rearranged, and may no longer end as it was cut."]}, "run_times": {"this_property": ["The learned potential PET-OMat, first guess at the structure, which DFT may not use (40 atoms): 9 s on 4 vCPUs (AMD EPYC).", "The learned potential PET-OMat, screening and relaxations of candidate slabs, 6 runs: from 76 s (at most 128 atoms, 1 face) to 8.2 min (at most 200 atoms, 5 faces) on 16 vCPUs, summing to 21 min.", "r²SCAN single point, 19 runs: from 23 s (80 atoms, 4 k-points, cell with vacuum) to 6.9 min (200 atoms, 9 k-points, cell with vacuum) on 16 vCPUs, summing to 55 min.", "r²SCAN single point, 6 runs (40 atoms): from 24 s (3×3×3 k-mesh) to 71 s (54 k-points) on 4 vCPUs (AMD EPYC), summing to 4.9 min.", "r²SCAN single point, 2 runs (200 atoms, 28 k-points, cell with vacuum): 13 to 15 min each on 32 vCPUs (AMD EPYC).", "r²SCAN relaxation in a fixed cell, 4 runs (cell with vacuum): from 47 s (80 atoms, 4 k-points, 7 steps) to 2.7 min (200 atoms, 2 k-points, 7 steps) on 16 vCPUs (AMD EPYC), summing to 6.0 min.", "r²SCAN single point with band energies, 2 runs (cell with vacuum): 2.6 min (120 atoms, 9 k-points, bands at 10 k-points) and 9.7 min (200 atoms, 6 k-points, bands at 14 k-points) on 16 vCPUs (AMD EPYC).", "r²SCAN single point with band energies (40 atoms, 16 k-points, bands at 1 k-point): 20 s on 4 vCPUs (AMD EPYC).", "HSE06 single point (40 atoms, 16 k-points): 51 s on 16 vCPUs (AMD EPYC).", "HSE06 single point (120 atoms, 2 k-points, cell with vacuum): 81 min on 32 vCPUs (Intel Xeon).", "HSE06 single point (80 atoms, 4 k-points, cell with vacuum): 81 min on 16 vCPUs (AMD EPYC).", "r²SCAN single point, 4 runs (120 atoms, cell with vacuum): from 3.5 min (9 k-points) to 16 min (49 k-points) on 16 vCPUs (AMD EPYC), summing to 39 min.", "Together these used 116 vCPU-hours.", "These runs were for 8 cuts of its faces together."]}}